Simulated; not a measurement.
{"formula": "Tl4Y3US8", "space_group": "R-3m", "property": "refractive index and optical absorption", "method": {"name": "r²SCAN+rVV10 by independent particles, moved to HSE06's gap, without excitons, local fields, phonons or spin–orbit coupling", "program": "dft", "known_error": "We have no test on magnets, and in our tests on 54 other crystals with direct gaps over 1.2 eV, it missed the refractive index measured below the gap by 3% on average."}, "notes": ["Spin–orbit coupling, which is left out, splits a partly filled f shell, and may change the gap and this spectrum markedly.", "The onsets share the error of HSE06's gap. We have no test on such magnets, and in our tests on four magnetic dioxides of actinides HSE06 missed the measured gap by 0.3 eV on average.", "The remaining notes are on the crystal's structure and ground state.", "A partly filled 5f shell has several states in r²SCAN, and a calculation can end in one that is up to 0.1 eV per atom above the lowest, with another gap and another ranking of the magnetic orders.", "The ground state's moments on uranium are the spins alone, without the orbital moments that spin–orbit coupling brings. The real moments on uranium, and their order, may be quite different, or they may vanish.", "r²SCAN puts the filled 5f levels of uranium too high and the empty ones too low, so the real gap may be much wider than r²SCAN's.", "r²SCAN+rVV10 can choose the wrong magnetic order, or give one to a crystal that really has none."], "caution": "Some of these results are doubtful; see the notes after them.", "structure": {"cell": {"a": 8.048, "c": 22.371}, "sites": [["Tl", "3a", 0, 0, 0], ["Tl", "9e", 0.5, 0, 0], ["Y", "9d", 0.5, 0, 0.5], ["U", "3b", 0, 0, 0.5], ["S", "6c", 0, 0, 0.233], ["S", "18h", 0.1691, 0.8309, 0.5671]], "relaxed_in": "r²SCAN+rVV10", "starting_structure": "a calculated one from the Alexandria database"}, "values": {"refractive_index_at_long_wavelengths": 2.72, "electronic_permittivity": 7.42, "refractive_index_at_589_nm": 2.46, "refractive_index_at_589_nm_by_polarisation": {"across c": 2.4, "along c": 2.58}, "birefringence_at_long_wavelengths": 0.062, "birefringence_at_589_nm": 0.191, "abbe_number": null, "onset_of_direct_absorption_at_1_per_μm_eV": 1.27, "onset_above_band_gap_eV": 0.22, "onset_of_direct_absorption_at_10_per_μm_eV": 1.69, "direct_absorption_at_589_nm_per_μm": 5.8, "efficiency_of_an_ideal_solar_cell_0.5_μm_thick_by_direct_absorption_percent": 26.2}, "ground_state": {"method": "r²SCAN+rVV10", "program": "dft", "energy_above_hull_meV_per_atom": 19, "magnetic_order": "antiferromagnetic", "kind_of_order_is_decided_in_this_method": false}, "notes_on_the_results": {"notes": ["Every transition is moved up by 0.60 eV, which makes the least direct gap 1.12 eV, as in HSE06. The band gap in HSE06 is 1.06 eV, and without phonons nothing is absorbed between the two. The calculated cell, of 32 atoms, is nearly 8 copies of a smaller one, whose bands it folds together, so the least direct gap here may be an indirect gap of that smaller cell.", "The transition across r²SCAN+rVV10's least direct gap is forbidden or nearly so: its Kane energy 2|p|²/m is under 0.01 eV. No transition at that point up to 3.0 eV higher has a mean Kane energy of 1 eV.", "Some polarisation reaches 1 per μm at 1.24 eV, and at 1.38 eV all of them do, a spread of 0.14 eV. By axis, it is first reached at 1.26 eV across c and 1.38 eV along c.", "Up to 8 eV, the mean ε₂, smoothed by 0.1 eV, has peaks of 3.3 at 1.6 eV and 14 at 4.9 eV.", "Light of 589 nm lies above the direct gap, so the index there is the real part of a complex one, which we haven't tested and which can change fast with the wavelength. The mean index rises by 0.0524 from 656 to 486 nm, for an Abbe number of 27.9, which doesn't count, since the crystal absorbs at or near those wavelengths.", "Sunlight (AM1.5G) offers 45.3 mA/cm² above the band gap of 1.06 eV, of which a film 500 nm thick on a mirror, with no reflection at its front, absorbs 37.4 by direct transitions. With only the radiative loss of a perfect absorber with that gap, a film's efficiency would be 26.2%. That is as uncertain as the absorption near the edge.", "The shift exceeds the gap that it corrects, so the strength of the absorption near the edge is uncertain. Where that absorption is strong, the index is uncertain too, even at long wavelengths. In a magnet one shift for all transitions is crude, and those within an ion's own shell, which colour many such crystals, are missing. Its magnetic order, with its orbitals, has less symmetry than the given structure, and so adds to any difference between polarisations. Domains, or warmth, would average that part out. With Tl and uranium, spin–orbit coupling could lower the edge by anything from almost nothing to about 1.2 eV, and no value from this spectrum is corrected for that. If p, d or f levels of Tl and uranium form a band edge, spin–orbit coupling mixes them, which can brighten a weak or forbidden transition, though not one that parity forbids, and can shrink the spread between polarisations. r²SCAN+rVV10 misplaces the f levels of uranium, so the transitions from or to them are unreliable.", "The order of its spins splits polarisations that the given structure makes alike, so the spread of the onsets is unsure, and the birefringence may owe something to that order.", "The remaining notes are on the crystal's structure and ground state.", "The magnetic order is undecided, since the lowest states are too close to rank with confidence.", "The gap depends on the order: in r²SCAN+rVV10 and on the same k-points, another state, with a net moment of 3.0 μB per formula unit, has a gap that is 0.13 eV narrower."]}, "run_times": {"this_property": ["HSE06 single point with band energies, 2 runs (32 atoms, 15 k-points, bands at 6 k-points, spin-polarised): 27 to 32 min each on 32 vCPUs (Intel Xeon).", "PBEsol+U single point, 2 runs (32 atoms, 4 k-points, spin-polarised): 50 s to 20 min each on 4 vCPUs (Intel Xeon).", "PBEsol+U search for the lowest filling of the orbitals (32 atoms, 4 k-points, spin-polarised, light settings): 15 min on 4 vCPUs (Intel Xeon).", "r²SCAN+rVV10 single point with independent-particle optics, with its SCF unconverged, 4 runs (32 atoms, 64 k-points, spin-polarised): from 6.1 min (204 empty bands) to 24 min (1 k-point for the optics, 102 empty bands) on 16 vCPUs, summing to 73 min.", "r²SCAN+rVV10 single point with independent-particle optics, 2 runs (32 atoms, 64 k-points, spin-polarised): 19 min (1 k-point for the optics, 102 empty bands) and 61 min (204 empty bands, k·p interpolation between the k-points) on 32 vCPUs (Intel Xeon).", "Together these used 96 vCPU-hours."]}}